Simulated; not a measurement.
{"material": "amorphous Zr₃₅Ta₂₈Nb₂₇Ge₁₀ oxide", "nominal_atomic_percent": {"Ge": 3.05, "Nb": 8.24, "O": 69.47, "Ta": 8.55, "Zr": 10.69}, "how_its_cells_were_made": "The learned potential PET-MAD-S 1.6 cooled 6 melts of about 99 atoms (starting temperature 4200 to 4500 K) at 92 to 98 K/ps, with its pressure corrected to DFT's, to 45% of their starting temperature, and then to 300 K in a few ps. VASP, in r²SCAN+rVV10 without spin, then relaxed each glass's atoms and volume at 0 K. Springs kept the hot anions from pairing. So fast a quench leaves more disorder than a real glass has, and the composition may really crystallise or unmix.", "cell": "Number 6 of 6. One cell's values scatter about the glass's.", "atoms_in_the_cell": {"Ge": 3, "Nb": 8, "O": 68, "Ta": 8, "Zr": 11}, "structure": {"method": "A learned potential's quench, last relaxed in r²SCAN+rVV10 by our DFT code.", "cubic_cell_side_angstrom": 10.738, "positions_angstrom": {"Ge": [[1.05, 8.36, 10.16], [7.48, 1.92, 10.01], [2.81, 1.78, 4.52]], "Nb": [[0.62, 5.24, 8.51], [10.68, 0.6, 3.36], [6.72, 3.83, 7.83], [8.35, 7.18, 7.13], [6.54, 4.94, 1.72], [6.81, 3.01, 4.55], [9.27, 10.13, 5.83], [2.86, 1.34, 0.01]], "O": [[0.24, 1.75, 4.83], [7.55, 9.5, 5.26], [8.99, 10.53, 3.75], [4.14, 0.06, 0.98], [10.2, 5.36, 2.55], [1.53, 9.81, 7.21], [0.08, 4.5, 5.19], [4.19, 4.96, 4.45], [8.33, 4.36, 1.28], [2.26, 7.79, 5.29], [8.63, 3.48, 4.62], [6.87, 1.36, 5.23], [10.24, 4.7, 10.16], [9.93, 1.86, 2.19], [6.02, 3.9, 5.98], [4.49, 1.36, 4.08], [6.01, 3.06, 2.77], [1.46, 4.34, 1.41], [0.23, 9.65, 4.97], [2.9, 6.35, 1.36], [5.87, 8.22, 4.17], [4.95, 6.69, 6.28], [6.9, 8.26, 7.55], [4.44, 6.56, 10.03], [2.67, 2.63, 6.05], [9.19, 2.15, 10.45], [9.52, 8.85, 7.23], [1.56, 5.85, 6.91], [8.43, 3.77, 7.21], [3.73, 8.43, 7.96], [5.15, 0.05, 7.04], [6.4, 1.62, 0.64], [0.25, 7.19, 0.47], [0.47, 10.34, 1.87], [7.94, 0.04, 9.89], [6.25, 10.7, 3.06], [6.37, 8.61, 1.56], [1.96, 5.66, 3.64], [3.61, 2.36, 1.67], [3.05, 0.32, 9.17], [5.61, 8.74, 9.93], [7.11, 5.86, 8.32], [0.1, 9.79, 9.89], [3.54, 2.79, 9.82], [6.85, 6.28, 0.51], [3.57, 8.73, 2.79], [2.14, 5.09, 9.59], [8.4, 7.77, 9.88], [2.3, 3.22, 3.66], [3.5, 9.99, 5.39], [5.16, 6.17, 2.55], [8.54, 9.71, 1.39], [4.83, 4.73, 8.24], [9.26, 0.97, 6.71], [6.65, 2.03, 8.42], [2.63, 8.71, 0.03], [8.51, 7.52, 3.34], [2.01, 0.41, 3.68], [1.03, 7.43, 8.67], [0.45, 3.57, 7.76], [7.1, 5.19, 3.62], [0.97, 7.99, 2.99], [1.04, 1.69, 0.23], [9.57, 6.08, 8.21], [7.49, 6.3, 5.66], [7.2, 3.87, 9.83], [9.88, 6.97, 5.72], [4.85, 4.37, 0.8]], "Ta": [[5.19, 1.24, 2.05], [2.23, 9.1, 3.96], [3.94, 4.69, 9.86], [7.34, 9.09, 10.59], [1.06, 6.39, 2.03], [5.67, 6.37, 4.6], [7.6, 9.08, 3.09], [3.37, 10.14, 7.5]], "Zr": [[10.35, 3.6, 1.13], [8.39, 5.63, 10.05], [2.21, 4.62, 5.35], [9.2, 5.64, 4.32], [4.27, 8.01, 0.92], [10.05, 2.89, 6.2], [3.4, 4.54, 2.48], [0.85, 7.98, 6.68], [9.98, 0.3, 0.36], [5.3, 7.2, 8.24], [5.53, 10.41, 5.15]]}}, "density": {"method": "The volume that VASP's r²SCAN+rVV10 gave after the learned potential's quench.", "known_error": "It was 4% from the measured density (root mean square) in 45 oxide glasses and dense films.", "g_per_cm3": 6.04}, "thermal_conductivity": {"method": "Calculated by the harmonic theory of Allen and Feldman, in r²SCAN+rVV10 without spin, by our plane-wave PAW DFT code. That relaxed the cell's atoms again at its volume, to 0.003 eV/Å, and found its force constants by perturbation theory, at 500 eV and Γ. They were interpolated to 4×4×4 wavevectors, with the long-ranged forces of the Born charges. A mode's diffusivity sums its couplings to the others by the heat flux, and we gave that sum's delta function a Gaussian's standard deviation of 1.2 meV, which is four spacings of the lower half of the modes. The modes have Bose–Einstein statistics, and the structure is frozen at every temperature. Anharmonicity, the long free paths of sound waves, any electrons' heat and a film's interfaces are left out.", "known_error": "It usually reads low, and it failed its check on films. For about 55 bulk oxide glasses at room temperature, it gave a median 0.8 of the measured value, and 0.65 to 1.1 for eight in ten. About a quarter of those were measured as diffusivities, which we multiplied by our own heat capacities. For 19 oxide and nitride films the median was 0.8 too, but that range was 0.5 to 1.6, and it predicted the changes between one laboratory's films no better than assuming none. In–Zn and In–Ga–Zn oxides read 0.45 to 0.75, and no oxide of Hf or Zr could be checked. Other temperatures are nearly unchecked, and the cold values can be much lower still, as Si₃N₄'s was at 100 K.", "at_300_k_w_per_m_k": 0.873, "along_x_y_and_z_at_300_k_w_per_m_k": [0.9, 0.836, 0.882], "by_temperature_w_per_m_k": {"100 K": 0.428, "150 K": 0.597, "200 K": 0.719, "250 K": 0.808, "300 K": 0.873, "400 K": 0.956, "500 K": 1.0, "600 K": 1.03}}, "dielectric_response": {"method": "Perturbation theory in r²SCAN+rVV10 by our DFT code, on a shifted 2×2×2 mesh, with the ions' part from the harmonic modes at Γ. One soft mode can dominate that part in a cell.", "known_error": "These weren't themselves checked against measurements. In 356 oxide cells both constants were a median 2% above those of a method in VASP, whose static constant erred by about 25% against measured oxides. That one was 1.6 to 1.8 times too high for five of nine films with much La or Zr, and only 0.4 to 0.6 of the four highest measured constants, those of Nb₂O₅, SrTa₂O₆, LaLuO₃ and a bismuth borate.", "electronic_dielectric_constant": 4.65, "static_dielectric_constant": 22.1, "mean_born_charges_e": {"Ge": 4.05, "Nb": 5.87, "O": -2.45, "Ta": 6.0, "Zr": 5.44}}, "run_times": ["r²SCAN+rVV10 relaxation, perturbation theory with a field and Allen–Feldman sums in our DFT code (98 atoms): 545 s on 16 vCPUs (AMD EPYC)."]}